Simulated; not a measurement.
{"formula": "CdGaSbS", "space_group": "R3m", "property": "point defect", "of": {"defect": "F on S's site"}, "method": {"name": "HSE06 supercell at one k-point, with the atoms held where r²SCAN+rVV10 left them after a search in PBEsol, and corrected for its size", "program": "VASP 6.6.1, with our DFT code for the band gap and the permittivities, and pydefect 0.10.1 for the correction", "known_error": "Twenty donors' levels were 0.13 eV from measured ones on average, but the eight deeper than 0.1 eV were 0.3 off and the worst 1.2."}, "notes": ["Charges from +1 to −1 were calculated, in a supercell of 48 atoms whose images lie 11.2 Å apart. There, at one mean-value k-point, away from Γ, VASP relaxed 13 defect structures with PBEsol, and then, with r²SCAN+rVV10, the best at each charge that the defect held. A relaxation stops, often at its first step in the second functional, once it is predicted to gain under 4 meV more in the first or 8 meV in the second, and that gain is counted. One that runs out of steps may have up to 50 meV left. The size correction (after Kumagai and Oba) uses a static permittivity of 11.7 to 12.4 by axis.", "Only the nearest neighbours are listed, so longer bonds may be left out.", "The remaining notes are on the crystal's structure and ground state.", "Without spin–orbit coupling, a narrow gap in r²SCAN+rVV10 of a compound of Sb, Te, Hg or Tl can be too wide as well as too narrow.", "With spin–orbit coupling a gap in r²SCAN+rVV10 is usually too narrow, so it needn't be nearer the real one than the gap without."], "structure": {"cell": {"a": 4.239, "c": 20.65}, "sites": [["Cd", "3a", 0, 0, 0], ["Ga", "3a", 0, 0, 0.489], ["Sb", "3a", 0, 0, 0.8655], ["S", "3a", 0, 0, 0.3762]], "relaxed_in": "r²SCAN+rVV10", "starting_structure": "a calculated one, made by putting other elements into a structure from the Materials Project or the Crystallography Open Database and relaxing it with the learned potential PET-OMat"}, "values": {"host_band_gap_eV": 0.91, "stable_charges": [1, -1], "transition_levels": [{"charges": "+1/-1", "above_valence_band_eV": 0.75, "below_conduction_band_eV": 0.16}]}, "ground_state": {"method": "r²SCAN+rVV10", "program": "our DFT code", "energy_above_hull_meV_per_atom": 14, "magnetic_order": "none"}, "repeats": [{"of": "the study of a defect in HSE06", "report": ["Our DFT code repeated one HSE06 run for each charge that counts, on the structure that was picked from VASP's runs, with its own PAW files. Counting from the valence-band top, it has (+1/−1) at 0.70 eV (0.75 eV). VASP's values are in brackets. The gap, the step from the supercell's k-point to the true valence-band top and the permittivity weren't repeated. Our DFT code's orbitals weren't examined, so VASP's runs decide which states count."], "run_times": {"this_calculation": ["Our DFT code, HSE06 single point, 4 runs (48 atoms, 1 k-point): from 92 s to 3.7 min (spin-polarised) on 16 vCPUs (Intel Xeon), summing to 8.5 min.", "pydefect, finite-size charge corrections, 2 runs: 2 s each on 4 vCPUs (AMD EPYC).", "Our DFT code, r²SCAN+rVV10 single point with band energies (4 atoms, 196 k-points, bands at 26 k-points): 11 s on 4 vCPUs (Intel Xeon).", "Together these used 2.3 vCPU-hours."]}}], "notes_on_the_results": {"notes": ["VASP then ran HSE06 on three of the defect's structures and on the perfect cell, with the atoms held. Those are the states that were stable in r²SCAN or might become so, and the hybrid hasn't tested any other charge. The valence-band top is the perfect cell's highest level, moved by r²SCAN's step from its k-point to the true top, and the gap of 0.9 eV is HSE06's by our DFT code. These values leave out spin–orbit coupling, which narrows the ground state's gap by 0.20 eV.", "As the Fermi level rises through the gap, the defect's charge goes from +1 to −1. (+1/−1) lies 0.75 eV above the valence-band top and 0.16 eV below the conduction-band bottom. It takes more than one electron at once (negative U), and there the charge 0 lies 0.14 eV higher by a hydrogen-like estimate.", "Counting from the valence-band top, the study from r²SCAN+rVV10's energies, in the same gap, has (+1/−1) at 0.49 eV.", "At a charge of +1, it has 1 Ga at 1.94 Å and 2 Cd at 2.66 Å, where S had 1 Ga at 2.33 Å and 3 Cd at 2.60 Å (of which 1 Cd is now 3.59 Å away), and lies 0.5 Å off the site. At a charge of −1, it has 1 Ga at 2.27 Å and 2 Cd at 2.29 Å, where S had 1 Ga at 2.33 Å and 3 Cd at 2.60 Å (of which 1 Cd is now 3.25 Å away), and lies 1.2 Å off the site, and one Ga atom has moved 0.8 Å towards the defect's site."]}, "run_times": {"this_property": ["Our DFT code, r²SCAN single point, 2 runs (4 atoms): 6 s (108 k-points) and 8 s (392 k-points) on 4 vCPUs (AMD EPYC).", "Our DFT code, r²SCAN single point with band energies, 4 runs (4 atoms): from 5 s (196 k-points, bands at 4 k-points) to 13 s (242 k-points, bands at 150 k-points) on 4 vCPUs (AMD EPYC), summing to 32 s.", "Our DFT code, HSE06 single point with band energies (4 atoms, 196 k-points, bands at 1 k-point): 36 s on 16 vCPUs (AMD EPYC).", "Our DFT code, r²SCAN DFPT Γ-point phonons, permittivity and Born charges with their ground state (4 atoms, 392 k-points, further k-points of its own for the field's response): 1.7 min on 4 vCPUs (AMD EPYC).", "pydefect, finite-size charge corrections, 13 runs: 2 to 3 s each on 4 vCPUs (AMD EPYC), summing to 28 s.", "Its runs, timed or not, include those on the perfect crystal, and the semilocal search for the defect's structures."]}}